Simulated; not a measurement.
{"formula": "K2ZnPH", "space_group": "P2_1/m", "property": "refractive index and optical absorption", "method": {"name": "r²SCAN by independent particles, moved to HSE06's gap, without excitons, local fields, phonons or spin–orbit coupling", "program": "dft", "known_error": "In our tests on 54 crystals with direct gaps over 1.2 eV, it missed the refractive index measured below the gap by 3% on average, while Abbe numbers were about a quarter too high, and absorption near the edge was often only half the measured."}, "notes": ["The onsets share the error of HSE06's gap. In our tests on 150 semiconductors to which it gave 1 to 4 eV, HSE06 missed the measured gap by 0.3 eV on average, and was up to about 1 eV too narrow in ionic ones.", "Coordinates of k are in the reciprocal axes of the conventional cell.", "The remaining notes are on the crystal's structure and ground state.", "The gap in r²SCAN is typically 20 to 30% too narrow, by our tests."], "structure": {"cell": {"a": 6.825, "b": 4.04, "c": 9.349, "beta": 109.65}, "sites": [["K", "2e", 0.1848, 0.25, 0.4056], ["K", "2e", 0.2253, 0.25, 0.9531], ["Zn", "2e", 0.5353, 0.25, 0.7519], ["P", "2e", 0.6401, 0.25, 0.2865], ["H", "2e", 0.7996, 0.25, 0.8248]], "relaxed_in": "r²SCAN", "starting_structure": "a calculated one from the Alexandria database"}, "values": {"refractive_index_at_long_wavelengths": 2.23, "electronic_permittivity": 4.95, "refractive_index_at_589_nm": 2.49, "refractive_index_at_589_nm_by_polarisation": {"at 9° from c": 2.24, "nearly perpendicular to the bc plane": 2.35, "along b": 2.85}, "birefringence_at_long_wavelengths": 0.406, "birefringence_at_589_nm": 0.605, "abbe_number": 4.4, "onset_of_direct_absorption_at_1_per_μm_eV": 2.8, "onset_above_band_gap_eV": 0.13, "onset_of_direct_absorption_at_10_per_μm_eV": 2.84, "direct_absorption_at_589_nm_per_μm": 0, "efficiency_of_an_ideal_solar_cell_0.5_μm_thick_by_direct_absorption_percent": 6.7}, "ground_state": {"method": "r²SCAN", "program": "dft", "energy_above_hull_meV_per_atom": 28, "magnetic_order": "none"}, "notes_on_the_results": {"notes": ["Every transition is moved up by 0.39 eV, which makes the least direct gap 2.80 eV, as in HSE06. The band gap in HSE06 is 2.67 eV, and without phonons nothing is absorbed between the two.", "The transition across r²SCAN's least direct gap, at a point near k = (0.3, 0, −0.25), is weak: its Kane energy 2|p|²/m is 0.85 eV, as a mean over polarisations. That is summed over the 2 transitions within about 0.03 eV of the lowest. The first transition at that point whose mean Kane energy is 1 eV or more lies 0.15 eV higher. But absorption is strong just above that gap, so the transition across the least direct gap doesn't describe the edge.", "Some polarisation reaches 1 per μm at 2.80 eV, and at 2.92 eV all of them do, a spread of 0.11 eV. The first polarisation lies along b and the last perpendicular to the bc plane, 90° apart.", "Up to 10 eV, the mean ε₂, smoothed by 0.1 eV, has peaks of 5.5 at 3.1 eV, 7.0 at 4.2 eV and 4.1 at 7.0 eV.", "Sunlight (AM1.5G) offers 4.3 mA/cm² above the band gap of 2.67 eV, of which a film 500 nm thick on a mirror, with no reflection at its front, absorbs 3.1 by direct transitions. With only the radiative loss of a perfect absorber with that gap, a film's efficiency would be 6.7%."]}, "run_times": {"this_property": ["HSE06 single point with band energies, 2 runs (10 atoms, 50 k-points): 14 s (bands at 1 k-point) and 16 s (bands at 10 k-points) on 16 vCPUs (Intel Xeon).", "r²SCAN single point with independent-particle optics (10 atoms, 72 k-points, 81 bands, k·p interpolation between the k-points): 45 s on 4 vCPUs (Intel Xeon).", "r²SCAN single point with independent-particle optics (10 atoms, 72 k-points, 1 k-point for the optics, 18 empty bands): 17 s on 4 vCPUs (Intel Xeon).", "Together these used 12 vCPU-minutes."]}}